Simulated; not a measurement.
{"material": "amorphous As₂₁In₁₇Se₅₆S₆", "nominal_atomic_percent": {"As": 21.0, "In": 17.0, "S": 6.0, "Se": 56.0}, "how_its_cells_were_made": "A learned potential (a NEP) cooled 6 melts of about 100 atoms (starting temperature 1200 K) at 0.7 to 2.1 K/ps, under 0.3 GPa, and another, PET-MAD, annealed them. VASP, in r²SCAN+rVV10 without spin, then relaxed each glass's atoms and volume at 0 K. The melts were cooled under a load, which was chosen to bring six trial glasses near their measured densities. So fast a quench leaves more disorder than a real glass has, and the composition may really crystallise or unmix.", "cell": "Number 5 of 6. One cell's values scatter about the glass's.", "atoms_in_the_cell": {"As": 21, "In": 17, "S": 6, "Se": 56}, "structure": {"method": "A learned potential's quench, last relaxed in r²SCAN+rVV10 by our DFT code.", "cubic_cell_side_angstrom": 14.029, "positions_angstrom": {"As": [[9.2, 2.13, 8.6], [0.04, 9.48, 5.68], [2.85, 9.36, 8.23], [9.01, 2.29, 2.11], [4.06, 1.62, 11.44], [5.54, 11.58, 8.4], [13.63, 4.76, 10.87], [0.22, 4.37, 4.65], [7.89, 10.7, 12.01], [11.68, 14.02, 11.28], [5.21, 10.56, 4.41], [9.61, 5.56, 1.88], [13.02, 6.72, 2.38], [3.17, 12.59, 2.56], [12.21, 8.28, 12.96], [3.13, 2.33, 1.36], [3.36, 5.11, 10.77], [1.62, 13.28, 8.09], [11.61, 11.97, 4.46], [11.02, 13.17, 2.09], [3.37, 12.84, 13.98]], "In": [[0.18, 6.63, 7.81], [9.37, 2.36, 12.46], [0.05, 11.07, 0.37], [6.77, 7.27, 4.28], [8.05, 3.77, 5.64], [13.74, 1.26, 0.63], [8.33, 11.48, 5.97], [2.01, 1.03, 4.79], [5.04, 8.11, 11.15], [0.69, 3.16, 7.89], [7.18, 5.37, 9.02], [9.48, 6.97, 12.2], [3.75, 5.23, 3.33], [7.1, 9.03, 1.06], [11.79, 13.18, 7.72], [1.59, 8.07, 12.65], [1.81, 8.77, 2.64]], "S": [[5.16, 8.91, 2.9], [1.93, 6.39, 2.18], [8.4, 10.63, 2.43], [0.98, 6.6, 10.42], [2.04, 3.34, 3.75], [12.15, 1.0, 2.56]], "Se": [[1.16, 13.18, 10.25], [12.54, 4.76, 8.7], [13.41, 9.83, 2.55], [0.43, 9.43, 8.19], [9.29, 9.33, 13.43], [4.75, 4.03, 1.27], [12.06, 2.01, 12.61], [1.09, 13.32, 13.34], [2.34, 8.9, 5.17], [3.29, 11.6, 7.2], [5.26, 3.66, 11.56], [7.24, 2.29, 3.72], [9.41, 3.88, 10.29], [6.71, 3.14, 7.8], [4.56, 6.45, 9.06], [3.7, 6.5, 12.81], [8.67, 7.08, 7.66], [11.56, 7.45, 10.8], [11.83, 1.29, 9.16], [10.42, 10.09, 5.09], [7.13, 6.45, 11.46], [3.19, 9.92, 10.55], [5.25, 12.53, 10.59], [7.58, 2.74, 0.22], [5.76, 10.03, 13.04], [8.91, 14.02, 1.37], [12.56, 4.37, 2.71], [1.03, 2.84, 10.44], [9.32, 13.95, 11.45], [0.01, 12.76, 6.41], [7.01, 12.0, 3.45], [4.59, 0.91, 13.83], [6.03, 0.71, 10.45], [9.01, 11.34, 8.83], [1.37, 3.16, 14.01], [11.34, 11.02, 9.11], [2.86, 1.14, 7.36], [9.01, 6.31, 5.45], [4.39, 0.21, 3.76], [0.99, 13.53, 2.86], [13.6, 2.21, 5.64], [11.67, 12.25, 0.04], [13.71, 6.57, 13.87], [7.3, 6.46, 1.67], [10.21, 13.61, 5.62], [5.18, 5.59, 5.36], [10.32, 3.06, 6.74], [2.6, 9.87, 0.4], [13.73, 9.89, 11.99], [6.64, 13.23, 7.18], [6.53, 9.35, 6.07], [2.1, 5.14, 6.96], [10.44, 5.08, 13.71], [8.01, 9.45, 9.89], [10.75, 7.63, 2.22], [12.82, 7.43, 5.72]]}}, "density": {"method": "The volume that VASP's r²SCAN+rVV10 gave after the learned potential's quench.", "known_error": "It was about 4% under the measured density in 32 chalcogenide glasses and films.", "g_per_cm3": 4.9}, "thermal_conductivity": {"method": "Calculated by the harmonic theory of Allen and Feldman, in r²SCAN+rVV10 without spin, by our plane-wave PAW DFT code. That relaxed the cell's atoms again at its volume, to 0.003 eV/Å, and found its force constants by perturbation theory, at 300 eV and Γ. They were interpolated to 4×4×4 wavevectors, with the long-ranged forces of the Born charges. A mode's diffusivity sums its couplings to the others by the heat flux, and we gave that sum's delta function a Gaussian's standard deviation of 0.41 meV, which is four spacings of the lower half of the modes. The modes have Bose–Einstein statistics, and the structure is frozen at every temperature. Anharmonicity, the long free paths of sound waves, any electrons' heat and a film's interfaces are left out.", "known_error": "It usually reads low, and it failed its check on changes. For about 35 chalcogenide glasses and films at room temperature, it gave a median of about 0.75 of the measured value, and 0.6 to 1.15 for eight in ten. Most bulk selenides read about 0.7, as did Ge₂Sb₂Te₅, the best-measured film, while one laboratory's films and two Te-rich glasses mostly read high. It followed the changes among bulk Ge–Ga–Se glasses, but among like tellurides it did worse than assuming none. Other temperatures are unchecked, and many such glasses soften or crystallise below 600 K.", "at_300_k_w_per_m_k": 0.181, "along_x_y_and_z_at_300_k_w_per_m_k": [0.17, 0.172, 0.201], "by_temperature_w_per_m_k": {"100 K": 0.161, "150 K": 0.172, "200 K": 0.177, "250 K": 0.18, "300 K": 0.181, "400 K": 0.183, "500 K": 0.183, "600 K": 0.184}}, "dielectric_response": {"method": "Perturbation theory in r²SCAN+rVV10 by our DFT code, on one shifted k-point, with the ions' part from the harmonic modes at Γ. One soft mode can dominate that part in a cell.", "known_error": "These weren't checked against measurements, and defect levels in a quenched cell's gap can inflate them. In 99 chalcogenide cells the electronic constant was a median 6% above that of a method in VASP, and the static one 9%. In this cell, the program warned that the k-points may be too few for this response.", "electronic_dielectric_constant": 9.13, "static_dielectric_constant": 20.9, "mean_born_charges_e": {"As": 2.1, "In": 3.17, "S": -2.12, "Se": -1.52}}, "notes_on_the_results": {"remarks": ["1 of the 6 melts showed Bragg peaks at first, and ended amorphous only when cooled again, faster."]}, "run_times": ["r²SCAN+rVV10 relaxation, perturbation theory with a field and Allen–Feldman sums in our DFT code (100 atoms): 1,085 s on 16 vCPUs (AMD EPYC)."]}